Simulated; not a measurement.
{"formula": "Cu2As", "space_group": "P4/nmm", "property": "electric field gradients and quadrupole couplings", "method": {"name": "r²SCAN", "program": "dft", "known_error": "In our tests on 74 crystals, 83 quadrupole couplings of various elements lay typically 10% from the measured ones, and within 25% four times in five, though small ones can be far off."}, "notes": ["The gradients are for atoms at rest. Vzz is the tensor's principal value of largest size. A coupling is the size of eQVzz/h, for the isotope's tabulated quadrupole moment Q (Stone, IAEA, INDC(NDS)-0833, 2021). A site's number counts its element's sites in the structure's order."], "caution": "Some of these results are doubtful; see the notes after them.", "values": {"sites": {"Cu1": {"Vzz_1e21_V_per_m2": 0.55, "asymmetry": 0.0, "Vzz_axis": "along c", "isotope": "63Cu", "quadrupole_coupling_size_MHz": 2.94, "highest_NQR_line_MHz": 1.47}, "Cu2": {"Vzz_1e21_V_per_m2": -1.72, "asymmetry": 0.0, "Vzz_axis": "along c (towards a neighbouring As)", "isotope": "63Cu", "quadrupole_coupling_size_MHz": 9.14, "highest_NQR_line_MHz": 4.57}, "As": {"Vzz_1e21_V_per_m2": -6.53, "asymmetry": 0.0, "isotope": "75As", "quadrupole_coupling_size_MHz": 49.1, "highest_NQR_line_MHz": 24.5}}}, "structure": {"origin_choice": 2, "cell": {"a": 3.785, "c": 5.855}, "sites": [["Cu", "2a", 0.75, 0.25, 0], ["Cu", "2c", 0.25, 0.25, 0.3007], ["As", "2c", 0.25, 0.25, 0.7145]], "relaxed_in": "r²SCAN", "starting_structure": "a measured one from the Crystallography Open Database"}, "ground_state": {"method": "r²SCAN", "program": "dft", "energy_above_hull_meV_per_atom": 16, "magnetic_order": "none"}, "notes_on_the_results": {"notes": ["At Cu1, a coarser mesh of k-points changes the gradient by 6%.", "By Löwdin's projections, Cu1's d orbitals hold 9.74 electrons, and dxy + dx²−y² − (dxz + dyz)/2 − dz² is +0.04, with z along the axis of Vzz; Cu2's d orbitals hold 9.75 electrons, and dxy + dx²−y² − (dxz + dyz)/2 − dz² is 0.00, with z along the axis of Vzz. These counts move charge from anions to cations, so they compare only between sites with like neighbours, and to about 0.03 electron. A positive imbalance makes Vzz more positive, but uneven p orbitals, which aren't counted, often outweigh it.", "At As, a coarser mesh of k-points may change the gradient by up to a quarter, or by 0.04 × 10²¹ V/m² where it is small."]}, "run_times": {"this_property": ["r²SCAN single point with electric field gradients (6 atoms, 4,500 k-points): 12 s on 16 vCPUs (AMD EPYC).", "r²SCAN single point with electric field gradients (6 atoms, 2,268 k-points): 22 s on 4 vCPUs (AMD EPYC).", "r²SCAN single point (6 atoms, 972 k-points): 15 s on 4 vCPUs (AMD EPYC).", "Together these used 5.7 vCPU-minutes."]}}